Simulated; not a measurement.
{"formula": "BaCr2S4", "space_group": "Pmmn", "property": "lattice thermal conductivity", "of": {"temperature_K": 300}, "method": {"name": "the phonons' Boltzmann equation with three-phonon, four-phonon and isotope scattering but none by spins, and wave-like tunnelling between branches, on forces from r²SCAN", "program": "The DFT code, phono3py 4.13 and FourPhonon 1.3, with our own scripts for the force constants", "known_error": "In our test of r²SCAN near 300 K on 44 crystals that are bonded in three dimensions, it lay typically 13% above single crystals' measured values and 50% above polycrystals', and one in ten was off by a factor of 2. None of those was a metal or a magnet, or held hydrogen."}, "notes": ["The crystal is taken as perfectly ordered, and any mixing of its elements on one kind of site, as in a solid solution, would usually lower the conductivity, and greatly if their masses differ widely.", "The conductivity is a mean over directions, for the perfect lattice as it is at 0 K, whether or not that survives to this temperature.", "The force constants were fitted to the forces in 50 randomly displaced supercells, with Born charges found by perturbation theory with PBEsol+U, on the crystal as relaxed in that, with a U of 2.8 eV on Cr.", "The forces are those of the antiferromagnetic state that was calculated, at 0 K. Heat that the spins carry is left out, and so is their scattering of phonons. That scattering would lower the lattice's part, above all where the spins are disordered. In our test at 300 K, MnF₂, MnO and MnTe, and NiO and Fe₂O₃ with a U, came out at 0.7 to 1.4 times their measured conductivities, but Cr₂O₃ at 3.4 times.", "The strongest bonds set the cubic forces' share, which says little of a loosely held atom.", "The carriers' medians are weighted by the heat that each mode carries, and that of the free path needn't be the product of the other two. These medians follow whichever modes still carry the heat, so more scattering can raise them.", "The carriers' speed along a direction is only its part that way, and the figures that name no direction are of the mean.", "Branches are counted from the lowest at each wavevector.", "The phonons' mesh has 189 wavevectors, and a listed mode's share of the heat is that of all its equivalent wavevectors together. The modes nearest Γ also stand for the longer waves that the mesh misses, so their shares, and those of the lowest frequencies, depend on the mesh.", "Tunnelling between branches is in the conductivity, and is left out of the shares of the heat and of the medians.", "An element's sites are numbered in the order in which the structure lists them.", "The heat capacity and the diffusivity too are the vibrations' alone.", "Wavevectors q are in the reciprocal axes of the conventional cell.", "The remaining notes are on the crystal's structure and ground state.", "r²SCAN can choose the wrong magnetic order, or give one to a crystal that really has none."], "caution": "The crystal's structure or ground state is in some doubt; see the notes after the results.", "values": {"conductivity_W_per_m_K": 6.0, "conductivity_by_axis_W_per_m_K": {"a": 7.2, "b": 3.1, "c": 7.6}, "isotopically_pure_conductivity_W_per_m_K": 6.1, "conductivity_in_100_nm_grains_W_per_m_K": 4.2, "conductivity_by_axis_within_one_100_nm_grain_W_per_m_K": {"a": 5.4, "b": 1.8, "c": 5.5}, "frequency_below_which_heat_is_carried_in_100_nm_grains_cm-1": {"50%": 107, "90%": 203}, "percent_of_heat_by_the_lowest_three_branches_in_100_nm_grains": 20, "lattice_thermal_diffusivity_mm2_per_s": 3.6, "isochoric_heat_capacity_MJ_per_m3_K": 1.64, "heat_carriers": {"median_free_path_nm": 25, "median_speed_km_per_s": 2.8, "median_lifetime_ps": 9.7, "percent_of_heat_capacity_that_carries_half_the_heat": 2.7}, "heat_carriers_along_the_best_direction": {"median_speed_km_per_s": 2.3, "median_lifetime_ps": 8.9, "percent_of_heat_capacity_that_carries_half_the_heat": 1.9}, "heat_carriers_along_the_worst_direction": {"median_speed_km_per_s": 2.1, "median_lifetime_ps": 20, "percent_of_heat_capacity_that_carries_half_the_heat": 0.21}, "frequency_below_which_heat_is_carried_cm-1": {"50%": 85, "90%": 193}, "percent_of_heat_by_frequency_cm-1": {"0 to 25": 7, "25 to 50": 29, "50 to 75": 11, "75 to 100": 7, "100 to 125": 11, "125 to 150": 8, "150 to 175": 9, "175 to 200": 9, "200 to 225": 4, "over 225": 4}, "percent_of_heat_by_branch": {"1": 8, "2": 15, "3": 8, "4": 4, "5": 10, "6": 2, "7 to 84": 53}, "modes_that_carry_the_most_heat": [{"branch": 3, "at": "q = (0, 0, 1/9)", "equivalent_wavevectors": 2, "frequency_cm-1": 32, "speed_km_per_s": 5.1, "lifetime_ps": 76, "percent_of_heat": 3.5}, {"branch": 5, "at": "q = (0, 1/3, 0)", "equivalent_wavevectors": 2, "frequency_cm-1": 41, "speed_km_per_s": 5.0, "lifetime_ps": 44, "percent_of_heat": 3.0}, {"branch": 2, "at": "q = (0, 1/3, 1/9)", "equivalent_wavevectors": 4, "frequency_cm-1": 31, "speed_km_per_s": 3.1, "lifetime_ps": 62, "percent_of_heat": 2.4}, {"branch": 2, "at": "q = (1/7, 1/3, 1/9)", "equivalent_wavevectors": 8, "frequency_cm-1": 37, "speed_km_per_s": 2.8, "lifetime_ps": 41, "percent_of_heat": 2.2}, {"branch": 3, "at": "q = (1/7, 0, 0)", "equivalent_wavevectors": 2, "frequency_cm-1": 35, "speed_km_per_s": 4.5, "lifetime_ps": 42, "percent_of_heat": 1.8}, {"branch": 2, "at": "q = (0, 0, 1/9)", "equivalent_wavevectors": 2, "frequency_cm-1": 19, "speed_km_per_s": 3.0, "lifetime_ps": 100, "percent_of_heat": 1.7}, {"branch": 3, "at": "q = (1/7, 0, 1/9)", "equivalent_wavevectors": 4, "frequency_cm-1": 46, "speed_km_per_s": 4.1, "lifetime_ps": 28, "percent_of_heat": 1.6}, {"branch": 2, "at": "q = (1/7, 0, 0)", "equivalent_wavevectors": 2, "frequency_cm-1": 21, "speed_km_per_s": 3.1, "lifetime_ps": 77, "percent_of_heat": 1.6}], "heat_capacity_weighted_anharmonic_linewidth_percent_of_frequency": 0.84, "cubic_forces_at_classical_thermal_displacements_percent_of_harmonic": 16, "four_phonon_percent_of_heat_carrying_phonons_scattering": 4, "tunnelling_percent_of_conductivity": 4}, "structure": {"origin_choice": 2, "cell": {"a": 7.128, "b": 14.455, "c": 6.19}, "sites": [["Ba", "2a", 0.25, 0.25, 0.1391], ["Ba", "2b", 0.25, 0.75, 0.4689], ["Cr", "4c", 0, 0, 0], ["Cr", "4e", 0.25, 0.0019, 0.4971], ["S", "4e", 0.25, 0.0891, 0.826], ["S", "4e", 0.25, 0.5875, 0.1615], ["S", "8g", 0.001, 0.5905, 0.6662]], "relaxed_in": "r²SCAN", "starting_structure": "a guess, made by putting other elements into another crystal's structure, and relaxing or resizing it with learned potentials"}, "ground_state": {"method": "r²SCAN", "program": "dft", "energy_above_hull_meV_per_atom": 0, "magnetic_order": "antiferromagnetic", "kind_of_order_is_decided_in_this_method": false}, "notes_on_the_results": {"notes": ["The conductivity would be 5% higher without four-phonon scattering, and 1% higher in the relaxation-time approximation.", "Our own correction for the longest sound waves, which phono3py's mesh samples poorly, gives 11% of the conductivity.", "The grains' walls are taken to scatter every phonon. The conductivity in grains includes 0.22 W/(m K) of tunnelling, which was calculated again with the walls' scattering added to the modes' widths. The values by axis within one grain include tunnelling.", "Tunnelling isn't calculated again for the mean values without four-phonon scattering and with one isotope of each element, but is held at 0.22 W/(m K).", "By the fitted force constants, the lowest optical mode at Γ is 37 cm⁻¹, moving the atoms mostly along a, with 54% of its kinetic energy on S (20% on S3 and 17% on S1) and 46% on Cr (26% on Cr1 and 20% on Cr2); and the lowest mode of the waves that double the cell, at q = (0, 1/2, 0), is 23 cm⁻¹, moving the atoms mostly along a, with 39% of its kinetic energy on S (18% on S3 and 11% on S1), 32% on Cr (17% on Cr1 and 15% on Cr2) and 29% on Ba (15% on Ba1 and 15% on Ba2). Under 40 cm⁻¹ the fit can be off by tens of cm⁻¹, and can hide a weak instability. A mode can be low because its atoms are heavy, so these shares needn't show which atom is held most loosely.", "A separate calculation of its harmonic spectrum, by frozen waves, found no imaginary mode at its own wavevectors.", "The remaining notes are on the crystal's structure and ground state.", "The magnetic order is undecided, since the lowest states are too close to rank with confidence.", "The gap depends on the order: in r²SCAN and on the same k-points, another state, with a net moment of 6.0 μB per formula unit, has a gap that is 0.25 eV narrower.", "Without a U, the gap in r²SCAN of a compound with moments on an open d shell can be several times too narrow."]}, "run_times": {"this_property": ["Drawing of randomly displaced supercells: 2 s on 4 vCPUs (AMD EPYC).", "r²SCAN single point, 54 runs (spin-polarised): from 21 s (112 atoms, 2 k-points) to 2.6 min (140 atoms, 8 k-points) on 16 vCPUs (AMD EPYC), summing to 49 min.", "PBEsol+U single point (28 atoms, 18 k-points, spin-polarised): 26 s on 4 vCPUs (AMD EPYC).", "PBEsol+U single point (28 atoms, 64 k-points, spin-polarised): 24 s on 16 vCPUs (AMD EPYC).", "PBEsol+U relaxation (28 atoms, 18 k-points, spin-polarised, 5 steps): 20 s on 16 vCPUs (AMD EPYC).", "PBEsol+U single point with band energies, 3 runs (28 atoms, 64 k-points, spin-polarised): from 40 s (bands at 43 k-points) to 48 s (bands at 45 k-points) on 16 vCPUs (AMD EPYC), summing to 2.1 min.", "PBEsol+U DFPT permittivity and Born charges with their ground state (28 atoms, 48 k-points, further k-points of its own for the field's response, spin-polarised): 4.5 min on 16 vCPUs (AMD EPYC).", "phono3py and FourPhonon, phonon Boltzmann transport with three-phonon scattering and randomly sampled four-phonon processes, after a fit of force constants to given forces (28 atoms, 189 three-phonon q-points): 7.0 min on 16 vCPUs (AMD EPYC).", "Together these used 17 vCPU-hours."]}}